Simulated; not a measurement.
{"formula": "Tl2CaCeS4", "space_group": "P2/m", "property": "spin–orbit splittings at the band edges", "method": {"name": "r²SCAN with spin–orbit coupling", "program": "dft", "known_error": "In our tests on 11 semiconductors with no atom heavier than tellurium, r²SCAN's split-off energies were typically 5% under the measured ones (in Carrier and Wei, arXiv:cond-mat/0403409), while its gaps are usually too narrow, and its spin splittings have had only one test against measurement (Sakano et al., arXiv:1205.3005)."}, "notes": ["The bands, and so the gap, were made self-consistent with spin–orbit coupling, with no atom moved.", "The crystal has an inversion, which with time reversal keeps every level twofold, so no band's spins are split.", "Coordinates of k are in the reciprocal axes of the conventional cell.", "The remaining notes are on the crystal's structure and ground state.", "r²SCAN leaves the 4f electron of trivalent Ce at the Fermi level, which can make an insulator a metal. A partly filled 4f shell has several states in r²SCAN, and a calculation can end in one that is up to 0.1 eV per atom above the lowest.", "With spin–orbit coupling a gap in r²SCAN+rVV10 is usually too narrow, so it needn't be nearer the real one than the gap without."], "caution": "The crystal's structure or ground state is in some doubt; see the notes after the results.", "structure": {"cell": {"a": 6.985, "b": 4.111, "c": 7.736, "beta": 107.71}, "sites": [["Tl", "1a", 0, 0, 0], ["Tl", "1e", 0.5, 0.5, 0], ["Ca", "1f", 0, 0.5, 0.5], ["Ce", "1g", 0.5, 0, 0.5], ["S", "2m", 0.2481, 0, 0.7021], ["S", "2n", 0.275, 0.5, 0.2969]], "relaxed_in": "r²SCAN+rVV10", "starting_structure": "a calculated one from the Alexandria database"}, "values": {"r²SCAN_gap_without_the_coupling_eV": 0.48, "r²SCAN_gap_with_the_coupling_eV": 0.33, "valence_top_at": "zone-boundary point k = (0, 0, 0.5)", "conduction_bottom_at": "zone-boundary point k = (0.5, 0.5, −0.5)", "valence_spin_splitting_meV": 0, "valence_spin_splitting_coefficient_α_eV_Å": 0, "conduction_spin_splitting_meV": 0, "conduction_spin_splitting_coefficient_α_eV_Å": 0}, "ground_state": {"method": "r²SCAN+rVV10", "program": "dft", "energy_above_hull_meV_per_atom": 30, "magnetic_order": "none"}, "notes_on_the_results": {"notes": ["Without the coupling, neither edge is a threefold level that lies clear of the other bands, so no split-off energy is given.", "The remaining notes are on the crystal's structure and ground state.", "In r²SCAN+rVV10, a gap as narrow as this crystal's is often half the real one, or less.", "Its Ce comes out tetravalent, with no moment, which is doubtful in a compound without N, O, F or Cl: in our tests Ce was trivalent in all 30 such compounds that had a gap and a measured structure, though most of their formulas ask for that. So the real crystal, if it exists, may have moments on Ce, and then a narrower gap or none, whatever the method's usual error."]}, "run_times": {"this_property": ["r²SCAN single point, 2 runs (8 atoms): 10 s (50 k-points) and 20 s (200 k-points) on 4 vCPUs (Intel Xeon).", "r²SCAN single point with band energies (8 atoms, 120 k-points, bands at 192 k-points): 6 s on 16 vCPUs (AMD EPYC).", "r²SCAN single point with band energies (8 atoms, 120 k-points, bands at 51 k-points): 22 s on 4 vCPUs (Intel Xeon).", "r²SCAN+SOC single point with band energies (8 atoms, 72 k-points, with a search for the band edges over many further k-points): 8 s on 16 vCPUs (AMD EPYC).", "Together these used 7.2 vCPU-minutes."]}}